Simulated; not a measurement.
{"material": "amorphous C₅₆H₃₃B₁₁ at 2.242 g/cm³", "nominal_atomic_percent": {"B": 11.0, "C": 56.0, "H": 33.0}, "how_its_cells_were_made": "Learned potentials (NEPs) cooled 6 melts of about 127 atoms (starting temperature 4000 K) at 8.8 to 35 K/ps, at the stated density. Of several coolings of each, the amorphous one of lowest energy was annealed by the learned potential PET-MAD. The amorphous ones were 6 from NEP89. VASP, in r²SCAN+rVV10 without spin, then relaxed each glass's atoms at 0 K. Springs hindered gas molecules from forming while it was hot. The density is an input. So fast a quench leaves far more dangling bonds than a real film has, and the composition may really crystallise or unmix.", "cell": "Number 3 of 6. One cell's values scatter about the glass's.", "atoms_in_the_cell": {"B": 14, "C": 71, "H": 42}, "structure": {"method": "A learned potential's quench, last relaxed in r²SCAN+rVV10 by our DFT code.", "cubic_cell_side_angstrom": 9.186, "positions_angstrom": {"B": [[5.02, 1.57, 2.36], [2.61, 6.09, 0.27], [7.2, 1.92, 3.5], [5.97, 0.34, 7.35], [3.44, 1.36, 4.04], [2.85, 7.51, 5.19], [3.75, 0.5, 6.52], [2.78, 2.89, 1.96], [3.14, 5.1, 7.84], [4.03, 7.83, 7.85], [6.12, 6.49, 4.05], [0.72, 6.55, 7.03], [0.35, 2.36, 3.77], [3.82, 8.47, 3.15]], "C": [[7.19, 0.61, 4.35], [1.03, 7.92, 0.76], [6.44, 2.22, 2.12], [3.66, 0.53, 1.08], [1.55, 1.78, 1.43], [1.53, 6.58, 1.27], [3.21, 4.02, 1.02], [1.23, 9.06, 3.98], [8.09, 7.44, 1.9], [2.52, 2.39, 4.9], [0.31, 2.04, 2.22], [1.34, 4.68, 4.82], [6.19, 8.41, 6.21], [6.62, 4.44, 8.16], [4.73, 9.16, 1.94], [7.95, 4.17, 4.63], [5.68, 7.14, 6.84], [5.65, 4.03, 7.32], [6.69, 7.59, 1.95], [7.61, 2.2, 8.59], [2.54, 0.19, 3.21], [5.77, 2.65, 6.82], [8.87, 1.2, 8.73], [0.51, 5.64, 1.85], [9.05, 5.13, 5.01], [4.5, 0.16, 7.86], [2.37, 1.56, 8.21], [2.24, 0.81, 6.88], [2.54, 4.48, 9.09], [2.45, 0.74, 1.86], [2.25, 6.08, 6.9], [8.57, 8.54, 6.16], [1.13, 1.81, 9.14], [4.79, 6.16, 4.7], [8.85, 5.38, 6.53], [3.72, 1.05, 8.88], [3.76, 7.11, 4.02], [6.63, 1.8, 0.6], [7.43, 7.79, 5.71], [6.89, 0.37, 0.7], [8.58, 6.28, 4.09], [0.59, 7.75, 6.02], [8.2, 0.08, 0.33], [7.42, 6.92, 4.69], [3.43, 4.23, 6.18], [6.01, 6.44, 2.53], [8.79, 8.17, 0.94], [4.55, 0.9, 5.19], [8.4, 0.66, 5.35], [4.74, 2.21, 5.9], [8.87, 4.0, 7.22], [6.5, 5.74, 8.84], [4.47, 4.92, 7.0], [0.55, 1.05, 4.72], [6.06, 8.71, 1.44], [5.79, 0.04, 4.94], [6.34, 6.92, 8.0], [8.77, 6.42, 2.72], [3.41, 7.09, 6.56], [2.28, 4.96, 5.96], [8.09, 2.99, 4.06], [7.89, 3.7, 8.39], [6.38, 3.71, 2.07], [4.68, 6.25, 6.22], [3.61, 2.97, 5.68], [1.59, 3.32, 4.16], [1.51, 1.61, 5.79], [3.69, 7.15, 0.04], [3.93, 2.45, 2.89], [6.62, 1.75, 7.46], [1.47, 8.01, 5.01]], "H": [[5.8, 4.03, 1.22], [9.09, 0.89, 7.72], [0.32, 6.81, 8.14], [0.89, 2.84, 8.99], [5.0, 6.29, 2.19], [5.67, 2.08, 0.19], [5.67, 5.67, 0.36], [8.41, 8.7, 7.22], [4.28, 1.99, 8.94], [3.3, 8.0, 0.6], [5.96, 4.11, 2.98], [6.94, 7.75, 8.35], [7.85, 5.77, 6.65], [2.07, 3.6, 3.16], [1.32, 8.15, 8.92], [0.5, 8.69, 3.25], [0.99, 4.81, 2.35], [0.69, 3.74, 7.51], [6.97, 4.55, 4.92], [5.51, 8.5, 4.18], [1.76, 9.04, 7.08], [7.38, 4.11, 1.98], [3.15, 6.51, 3.33], [6.62, 5.61, 2.23], [4.62, 6.94, 0.55], [7.38, 5.9, 0.26], [8.58, 3.27, 6.46], [1.74, 5.45, 4.13], [4.53, 5.15, 4.36], [1.54, 8.69, 1.35], [8.16, 1.46, 6.05], [0.93, 2.37, 6.31], [2.64, 2.57, 7.91], [4.21, 4.42, 1.17], [9.0, 2.88, 1.71], [2.18, 6.84, 2.12], [7.46, 9.01, 3.63], [4.36, 3.35, 3.34], [8.83, 1.2, 2.05], [8.32, 4.07, 0.14], [9.11, 5.2, 1.04], [1.49, 4.26, 9.03]]}}, "density": {"method": "It's an input.", "g_per_cm3": 2.24}, "pressure": {"method": "The static pressure at that density, in r²SCAN+rVV10 by our DFT code.", "known_error": "It was within 1.5 GPa of VASP's in 19 films. It depends on the quench, and isn't a prediction of a deposited film's stress.", "caution": "Some of these results are doubtful; see the notes after them.", "gpa": 11.3, "notes_on_the_results": {"caution": ["At this density the quenched network is strongly compressed, so the values below aren't those of a film that is free of stress."]}}, "thermal_conductivity": {"method": "Calculated by the harmonic theory of Allen and Feldman, in r²SCAN+rVV10 without spin, by our plane-wave PAW DFT code. That relaxed the cell's atoms again at its volume, to 0.003 eV/Å, and found its force constants by perturbation theory, at 500 eV and the k-point (¼, ¼, ¼). They were interpolated to 4×4×4 wavevectors. The long-ranged forces of the Born charges are left out in this cell, where the filled and empty levels at that k-point, which may be a defect's, lie within 0.5 eV, and the levels there are smeared by 0.05 eV. A mode's diffusivity sums its couplings to the others by the heat flux, and we gave that sum's delta function a Gaussian's standard deviation of 2.6 meV, which is four spacings of the lower half of the modes. The modes have Bose–Einstein statistics, and the structure is frozen at every temperature. Anharmonicity, the long free paths of sound waves, any electrons' heat and a film's interfaces are left out.", "known_error": "It failed its check, and can read far too low. For 17 films of silicon nitride, silicon and carbon at room temperature, it gave a median 0.7 of the measured value, and 0.4 to 1.0 for eight in ten. It told them apart no better than one constant does. Hydrogenated silicon came out at a third of the measured value, and a bulk diamond-like carbon at under a tenth. Three carbon films read 0.8 to 1.5 at room temperature, and 0.4 to 0.9 at 100 K.", "cautions": ["Some of these results are doubtful; see the notes after them."], "at_300_k_w_per_m_k": 1.37, "along_x_y_and_z_at_300_k_w_per_m_k": [1.49, 1.34, 1.28], "by_temperature_w_per_m_k": {"100 K": 0.383, "150 K": 0.672, "200 K": 0.942, "250 K": 1.18, "300 K": 1.37, "400 K": 1.67, "500 K": 1.86, "600 K": 1.99}, "notes_on_the_results": {"cautions": ["In this cell, halving or doubling the Gaussian changes the value at 100 K by 15%."]}}, "run_times": ["r²SCAN+rVV10 relaxation, perturbation theory and Allen–Feldman sums in our DFT code (127 atoms): 418 s on 16 vCPUs (AMD EPYC)."]}